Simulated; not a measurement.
{"formula": "Pb3O4", "space_group": "P4_2/mbc", "property": "core-level shift in X-ray photoemission", "of": {"line": "O 1s", "reference": "IrO₂, in space group 136"}, "method": {"name": "r²SCAN without spin–orbit coupling, with a core electron taken out of one atom in a supercell of 56 atoms, and the valence electrons relaxed (ΔSCF). Our own script subtracts the reference crystal's result", "program": "VASP 6.6.1, with our DFT code and pydefect 0.10.1 for a charged supercell's images", "known_error": "In our tests on 16 lines of oxides with a gap, 11 shifts were 0.4 to 1.5 eV above the measured ones, by 1.1 on average, and the others, which were Ti's and those of the narrow-gap Bi₂O₂Se, were up to 0.8 below them."}, "notes": ["The hole leaves the supercell charged. The screening part includes a correction of +0.39 eV for its periodic images, with the electrons' permittivity of 5.2 to 5.3 that our DFT code gives in r²SCAN.", "Counted from the valence band's top, as the known error's measurements of such crystals are too, a shift tells as much of that top as of the atom's charge. Counted from the Fermi level, as most spectra are, the line would lie higher by up to that top's real distance from the conduction band. The top is r²SCAN's, whose error differs between kinds of state, so a small shift between two crystals with unlike tops may be the functional's.", "The sites of O are numbered as the structure lists them, and a value without a site is the mean over its atoms.", "A positive shift is a higher binding energy than the reference's. The initial-state part is from the level's depth in the ground state, and the screening part is positive where the hole is screened less well than in the reference. Satellites, vibrations and surfaces are left out.", "The level's depth is from the crystal's own cell, and the screening part from two runs of the supercell with the same settings, with the hole and without. There the hole's atom is a species of its own, and the others may have softer PAW files.", "The reference was calculated at its measured structure.", "The remaining notes are on the crystal's structure and ground state.", "The gap in r²SCAN is typically 20 to 30% too narrow, by our tests."], "structure": {"cell": {"a": 8.903, "c": 6.629}, "sites": [["Pb", "4d", 0, 0.5, 0.25], ["Pb", "8h", 0.1453, 0.1641, 0], ["O", "8g", 0.329, 0.829, 0.25], ["O", "8h", 0.0946, 0.6341, 0]], "relaxed_in": "r²SCAN", "starting_structure": "a measured one from the Crystallography Open Database"}, "values": {"binding_energy_from_the_valence_band_top_eV": 528.07, "binding_energy_shift_eV": -1.93, "initial_state_part_eV": -2.58, "screening_part_eV": 0.65, "binding_energy_from_the_valence_band_top_by_site_eV": {"O1": 528.04, "O2": 528.09}, "binding_energy_shift_by_site_eV": {"O1": -1.96, "O2": -1.91}, "initial_state_part_by_site_eV": {"O1": -2.67, "O2": -2.5}, "screening_part_by_site_eV": {"O1": 0.71, "O2": 0.59}, "counted_from": "the valence band's top", "reference_counted_from": "the Fermi level"}, "ground_state": {"method": "r²SCAN", "program": "our DFT code", "energy_above_hull_meV_per_atom": 0, "magnetic_order": "none"}, "notes_on_the_results": {"notes": ["The remaining notes are on the crystal's structure and ground state.", "The crystal's relaxation began in space group Pbam with 28 atoms in the primitive cell, and ended within 0.03 Å of the higher symmetry of space group P4_2/mbc."]}, "run_times": {"this_property": ["Our DFT code, r²SCAN DFPT permittivity and Born charges with their ground state (28 atoms, 54 k-points, 54-point k-mesh for the density and further k-points of its own for the field's response): 56 s on 16 vCPUs (AMD EPYC).", "pydefect, image-charge correction: 1 s on 4 vCPUs (AMD EPYC).", "Its runs, timed or not, include those on its reference."]}}